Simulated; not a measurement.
{"formula": "Sr2CdSnCl8", "space_group": "P2/m", "property": "spin–orbit splittings at the band edges", "method": {"name": "r²SCAN with spin–orbit coupling", "program": "dft", "known_error": "In our tests on 11 semiconductors with no atom heavier than tellurium, r²SCAN's split-off energies were typically 5% under the measured ones (in Carrier and Wei, arXiv:cond-mat/0403409), while its gaps are usually too narrow, and its spin splittings have had only one test against measurement (Sakano et al., arXiv:1205.3005)."}, "notes": ["The bands, and so the gap, were made self-consistent with spin–orbit coupling, with no atom moved.", "The crystal has an inversion, which with time reversal keeps every level twofold, so no band's spins are split.", "Coordinates of k are in the reciprocal axes of the conventional cell.", "The remaining notes are on the crystal's structure and ground state.", "The gap of a halide in r²SCAN+rVV10 is typically 25 to 35% too narrow, by our tests."], "structure": {"cell": {"a": 6.34, "b": 8.587, "c": 6.481, "beta": 90.55}, "sites": [["Sr", "2i", 0, 0.2434, 0], ["Cd", "1g", 0.5, 0, 0.5], ["Sn", "1h", 0.5, 0.5, 0.5], ["Cl", "2m", 0.2616, 0, 0.165], ["Cl", "2n", 0.2497, 0.5, 0.1426], ["Cl", "4o", 0.2678, 0.2336, 0.641]], "relaxed_in": "r²SCAN+rVV10", "starting_structure": "a calculated one from the Alexandria database"}, "values": {"r²SCAN_gap_without_the_coupling_eV": 3.54, "r²SCAN_gap_with_the_coupling_eV": 3.48, "valence_top_at": "zone-boundary point k = (0.5, 0.5, 0)", "conduction_bottom_at": "zone-boundary point k = (0.5, 0, 0)", "valence_spin_splitting_meV": 0, "valence_spin_splitting_coefficient_α_eV_Å": 0, "conduction_spin_splitting_meV": 0, "conduction_spin_splitting_coefficient_α_eV_Å": 0}, "ground_state": {"method": "r²SCAN+rVV10", "program": "dft", "energy_above_hull_meV_per_atom": 75, "magnetic_order": "none"}, "notes_on_the_results": {"notes": ["Without the coupling, neither edge is a threefold level that lies clear of the other bands, so no split-off energy is given."]}, "run_times": {"this_property": ["r²SCAN single point, 2 runs (12 atoms): 12 s (36 k-points) and 24 s (96 k-points) on 4 vCPUs (Intel Xeon).", "r²SCAN single point with band energies (12 atoms, 36 k-points, bands at 89 k-points): 11 s on 16 vCPUs (Intel Xeon).", "r²SCAN single point with band energies (12 atoms, 36 k-points, bands at 31 k-points): 31 s on 4 vCPUs (Intel Xeon).", "r²SCAN+SOC single point with band energies (12 atoms, 36 k-points, with a search for the band edges over many further k-points): 35 s on 16 vCPUs (Intel Xeon).", "Together these used 17 vCPU-minutes."]}}